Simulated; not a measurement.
{"formula": "VIrGa", "space_group": "Cmcm", "property": "magnetic ground state among collinear orders", "method": {"name": "r²SCAN", "program": "dft", "known_error": "On metals of V to Ni other than oxides and halides in our tests, it told rightly whether a magnet has a net moment or is an antiferromagnet in 82 of 96, made strong magnets' net moments 14% too large on average, and gave moments to 13 of 22 that have no magnetic order. Its competing phases and elements may have used any of our builds. Put on one zero, their energies agreed within 0.13 meV per atom in nine of ten, but about one magnetic run in fifty ended in another state."}, "notes": ["The moments are spins alone, and a site's is that within a sphere whose radius is about 0.4 of its atom's shortest bond.", "The values with spin–orbit coupling rest on a further run, with no atom moved and the spins started along c. All the others leave it out.", "Plain r²SCAN's moments in the antiferromagnetic metals that we tested were about right where the measured ones are large, but 1 to 2 μB too high where those are about 2 μB or less. Plain r²SCAN also gives moments, small or large, to many metals that have no magnetic order."], "caution": "Some of these results are doubtful; see the notes after them.", "values": {"magnetic_order": "antiferromagnetic", "kind_of_order_is_decided_in_this_method": true, "net_moment_μB_per_formula_unit": 0.0, "site_moments_μB": {"V": [1.14, -1.14], "Ir": [0.05, -0.05]}, "with_spin_orbit": {"sizes_of_spin_moments_μB": {"V": 1.13}}, "without_it_on_the_same_k_points": {"sizes_of_spin_moments_μB": {"V": 1.15}}, "list_of_orders": [{"order": "the ground state's order (spins opposed in all of the V–V pairs at 2.51 Å, none at 4.20 Å and none at 4.46 Å)", "energy_meV_per_magnetic_atom": -46}, {"order": "spins opposed in all of the V–V pairs at 2.51 Å, none at 4.20 Å and all at 4.46 Å", "energy_meV_per_magnetic_atom": -37}, {"order": "spins opposed in all of the V–V pairs at 2.51 Å, all at 4.20 Å and half at 4.46 Å (0.9 μB on V)", "energy_meV_per_magnetic_atom": -22}, {"order": "parallel spins (0.1 μB on V)", "energy_meV_per_magnetic_atom": 0}]}, "structure": {"cell": {"a": 4.201, "b": 9.448, "c": 4.174}, "sites": [["V", "4c", 0, 0.0735, 0.25], ["Ir", "4c", 0, 0.4055, 0.25], ["Ga", "4c", 0, 0.7518, 0.25]], "relaxed_in": "r²SCAN", "starting_structure": "a calculated one from the Alexandria database"}, "ground_state": {"method": "r²SCAN", "program": "dft", "energy_above_hull_meV_per_atom": 35}, "notes_on_the_results": {"notes": ["By their coarse meshes of k-points, the list's energies can be several meV off.", "Spins are opposed in all of the V–V pairs at 2.51 Å. The spins form alternating (101) layers, 1.5 Å apart. Only some starts reach its moments, and DFT often gives such a metal moments that the real one lacks, so this one's may not be real.", "This is the lowest state found from 18 collinear starts. The list's distances and energies, per V, are from rougher runs with fewer k-points, on one structure close to the final one. With the two compared states relaxed and with the full k-points, this state lies 33 meV per V below the state without moments."]}}